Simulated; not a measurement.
{"formula": "FeCl3", "space_group": "R-3", "property": "surface energy and band edges", "of": {"face": "(1 0 -1 7)", "termination": "Cl, with Fe at 0.48 Å beneath it as cut"}, "method": {"name": "r²SCAN+U+rVV10 (U = 2.5 eV on Fe) on a slab, with HSE06 for the band edges that are marked so", "program": "dft", "known_error": "Magnets with a gap are untested, and on ten faces of other crystals ionisation energies were on average 0.8 eV too low in r²SCAN and 0.4 eV off in HSE06, and up to 1.7 and 1.1 too low. No slab in those tests had a U."}, "notes": ["The slab was started in the crystal's magnetic order, and no other was tried at the face.", "The band edges are the crystal's own, and leave out the face's states in the gap.", "Layers, chains or molecules can stay where the learned potential left them, with forces under the limit, so the outer atoms' moves are unsure.", "The moments are sizes, for each element's outermost atoms, however deep those lie. Each is within a sphere whose radius is about 0.4 of its atom's shortest bond, so a change in that bond at the face changes the value by that alone.", "The cut isn't flat, but goes round some atoms.", "The cut breaks 4.9 Fe–Cl (2.39 Å) bonds per nm², for the two new faces together.", "With a U, the d or f electrons at a face may have several states, and no other was sought.", "The slab is bare and stoichiometric. A learned potential (PET-OMat) chose its cut and starting positions, from which r²SCAN+U+rVV10 relaxed it, with its middle held. A reconstruction may have been missed.", "The remaining notes are on the crystal's structure and ground state.", "In our tests on five chlorides and bromides, the gap in r²SCAN with a U was up to 1.5 eV too narrow.", "r²SCAN+U+rVV10 can choose the wrong magnetic order, or give one to a crystal that really has none."], "caution": "Some of these results are doubtful; see the notes after them.", "structure": {"cell": {"a": 6.071, "c": 17.353}, "sites": [["Fe", "6c", 0, 0, 0.1665], ["Cl", "18f", 0.0006, 0.3556, 0.4212]], "relaxed_in": "r²SCAN+U+rVV10 (U = 2.5 eV on Fe)", "starting_structure": "a measured one from the Crystallography Open Database", "slab": {"atoms": 128, "thickness_A": 17.9, "surface_cell": {"a": 6.07, "b": 27.12, "gamma": 90.0}}}, "values": {"surface_energy_J_per_m2": 0.22, "ionisation_energy_eV": 8.24, "electron_affinity_eV": 6.08, "ionisation_energy_hse06_eV": 8.82, "electron_affinity_hse06_eV": 5.96, "gap_at_face_eV": 1.98, "filled_surface_states_above_valence_top_eV": 0.19, "tensile_surface_stress_averaged_over_directions_N_per_m": 0.0, "outer_atoms_move_out_from_slab_middle_A": {"Cl": 0.04}, "moment_within_spheres_of_topmost_atoms_μB": {"Fe": 3.85}, "their_moment_within_spheres_in_the_crystal_μB": {"Fe": 4.06}}, "ground_state": {"method": "r²SCAN+U+rVV10", "program": "dft", "energy_above_hull_meV_per_atom": 0, "magnetic_order": "antiferromagnetic"}, "notes_on_the_results": {"notes": ["Relaxing moves Cl atoms by up to 1.9 Å, so the values are of a face that has rearranged, and may no longer end as it was cut.", "Another cut of this face gives 0.2 J/m²."]}, "run_times": {"this_property": ["The learned potential PET-OMat, first guess at the structure, which DFT may not use (16 atoms): 11 s on 4 vCPUs (AMD EPYC).", "The learned potential PET-OMat, screening and relaxations of candidate slabs, 4 runs: from 28 s (at most 96 atoms, 1 face) to 7.2 min (at most 96 atoms, 12 faces) on 16 vCPUs (AMD EPYC), summing to 12 min.", "r²SCAN+U+rVV10 relaxation in a fixed cell, 10 runs (spin-polarised, cell with vacuum): from 16 s (16 atoms, 9 k-points, 4 steps) to 2.8 min (128 atoms, 3 k-points, 4 steps) on 16 vCPUs (AMD EPYC), summing to 14 min.", "r²SCAN+U+rVV10 single point, 16 runs (spin-polarised): from 9 s (16 atoms, 44 k-points) to 2.7 min (128 atoms, 4 k-points, cell with vacuum) on 16 vCPUs (AMD EPYC), summing to 16 min.", "r²SCAN+U+rVV10 single point, 2 runs (16 atoms, spin-polarised, cell with vacuum): 16 s (4 k-points) and 29 s (16 k-points) on 4 vCPUs (AMD EPYC).", "r²SCAN+U+rVV10 single point with band energies, 5 runs (spin-polarised, cell with vacuum): from 28 s (32 atoms, 16 k-points, bands at 8 k-points) to 7.4 min (128 atoms, 4 k-points, bands at 11 k-points) on 16 vCPUs (AMD EPYC), summing to 20 min.", "r²SCAN+U+rVV10 single point with band energies (16 atoms, 25 k-points, bands at 1 k-point, spin-polarised): 14 s on 4 vCPUs (AMD EPYC).", "HSE06 single point with band energies (16 atoms, 25 k-points, bands at 3 k-points, spin-polarised): 43 s on 16 vCPUs (AMD EPYC).", "HSE06 single point, 5 runs (spin-polarised, cell with vacuum): from 26 s (16 atoms, 4 k-points) to 6.1 min (80 atoms, 2 k-points) on 16 vCPUs (AMD EPYC), summing to 18 min.", "Together these used 22 vCPU-hours.", "These runs were for 5 cuts of its faces together."]}}